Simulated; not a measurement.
{"formula": "Ni3Al9Si", "space_group": "P6_3/mmc", "property": "electric field gradients and quadrupole couplings", "method": {"name": "r²SCAN", "program": "dft", "known_error": "In our tests on 74 crystals, 83 quadrupole couplings of various elements lay typically 10% from the measured ones, and within 25% four times in five, though small ones can be far off."}, "notes": ["The gradients are for atoms at rest. Vzz is the tensor's principal value of largest size. A coupling is the size of eQVzz/h, for the isotope's tabulated quadrupole moment Q (Stone, IAEA, INDC(NDS)-0833, 2021). A site's number counts its element's sites in the structure's order."], "caution": "Some of these results are doubtful; see the notes after them.", "structure": {"cell": {"a": 7.497, "c": 7.386}, "sites": [["Ni", "6h", 0.1207, 0.2414, 0.25], ["Al", "6h", 0.4587, 0.9174, 0.25], ["Al", "12k", 0.2038, 0.4076, 0.5633], ["Si", "2a", 0, 0, 0]], "relaxed_in": "r²SCAN", "starting_structure": "a guess, made by putting other elements into another crystal's structure, and relaxing or resizing it with learned potentials"}, "values": {"sites": {"Ni": {"Vzz_1e21_V_per_m2": null}, "Al1": {"Vzz_1e21_V_per_m2": -2.59, "asymmetry": 0.47, "Vzz_axis": "at right angles to c (towards a neighbouring Ni)", "isotope": "27Al", "quadrupole_coupling_size_MHz": 9.18, "highest_NQR_line_MHz": 2.65}, "Al2": {"Vzz_1e21_V_per_m2": -0.59, "asymmetry": 0.49, "Vzz_axis": "towards a neighbouring Ni", "isotope": "27Al", "quadrupole_coupling_size_MHz": 2.11, "highest_NQR_line_MHz": 0.606}, "Si": {"Vzz_1e21_V_per_m2": -2.53, "asymmetry": 0.0}}}, "ground_state": {"method": "r²SCAN", "program": "dft", "energy_above_hull_meV_per_atom": 75, "magnetic_order": "none"}, "notes_on_the_results": {"notes": ["In 10²¹ V/m², Vzz comes out as −0.31 (asymmetry 0.47) at Ni. That isn't given as a value, since it changes much with the k-points.", "By Löwdin's projections, Al1's p orbital along the axis of Vzz holds 0.83 electrons, and the two across it 0.69 each on average; Al2's p orbital along the axis of Vzz holds 0.75 electrons, and the two across it 0.72 each on average. These counts move charge from anions to cations, so they compare only between sites with like neighbours, and to about 0.03 electron. In our tests an imbalance of under 0.2 electron followed the gradient poorly.", "At Si, a coarser mesh of k-points may change the gradient by up to a quarter, or by 0.04 × 10²¹ V/m² where it is small."]}, "run_times": {"this_property": ["r²SCAN single point with electric field gradients, 2 runs (26 atoms): 6 s (6×6×6 k-mesh) and 7 s (7×7×7 k-mesh) on 16 vCPUs (AMD EPYC).", "r²SCAN single point (26 atoms, 7×7×7 k-mesh): 8 s on 16 vCPUs (AMD EPYC).", "Together these used 5.6 vCPU-minutes."]}}